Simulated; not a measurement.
{"formula": "TaMnGa", "space_group": "Imma", "property": "orbital make-up of the electronic states", "method": {"name": "r²SCAN, with Löwdin's projections of the states", "program": "our DFT code", "known_error": "In our tests on 61 crystals, our DFT code and VASP agreed within 0.05 eV on a centre and 1 point on a share nine times in ten, but another choice of orbitals often changes a share by 10 to 60% of itself, and typically moves a centre by 0.1 eV, or by 0.3 for an early metal's d and 0.7 for a metal's p."}, "notes": ["Our DFT code projects the states on free atoms' orbitals, made orthogonal by Löwdin's method, and our own script averages over energy, so counts and shares are approximate.", "A shell's centre is the mean energy of the middle 80% of its filled states, over all its element's atoms, and its marks are the means around their 10% and 90% points. Its count includes its share of the bonds, so a formally empty shell has one too.", "Energies are from the Fermi level, and states are counted down to −12 eV, or −17 for Ta 5d, Ga 4s and Ga 4p. A shell may have gaps between its marks, so its centre is a mean and needn't be a level. Weight in a distant band can pull a mark far out, and the centre too.", "Densities of states are of both spins, and are converged to about 5%, except beside narrow peaks and in dips. Those at the Fermi level are averaged over about 0.1 eV, so beside a steep edge they take in its tail.", "The rest of the states lies in shells that aren't named, such as most elements' outer s, or in no orbital, as between the atoms. Most metals' empty p shells aren't projected on, so their neighbours' counts and shares take in part of that weight.", "These states are calculated without spin–orbit coupling, which would split Ta 5d.", "The remaining notes are on the crystal's structure and ground state.", "r²SCAN can give a metal moments that are too large, or that the real one lacks, and can choose the wrong order.", "r²SCAN's large moments on Mn made several metals' volumes over 5% too large in our tests."], "structure": {"cell": {"a": 4.925, "b": 5.103, "c": 7.098}, "sites": [["Ta", "4e", 0, 0.25, 0.6299], ["Mn", "4c", 0.25, 0.25, 0.25], ["Ga", "4a", 0, 0, 0]], "relaxed_in": "r²SCAN", "starting_structure": "a calculated one from the Alexandria database"}, "values": {"filled_shells": {"Ta 5d": {"electrons_per_atom": 4.1, "centre_eV": -2.07, "lower_mark_eV": -5.2, "upper_mark_eV": -0.6}, "Mn 3d": {"electrons_per_atom": 5.6, "centre_eV": -3.05, "lower_mark_eV": -4.5, "upper_mark_eV": -1.0}, "Ga 4s": {"electrons_per_atom": 1.1, "centre_eV": -7.83, "lower_mark_eV": -10.2, "upper_mark_eV": -3.3}, "Ga 4p": {"electrons_per_atom": 2.6, "centre_eV": -3.95, "lower_mark_eV": -7.8, "upper_mark_eV": -1.3}}, "states_at_the_fermi_level_per_eV_per_atom": 0.31, "mean_states_per_eV_per_atom_in_ranges_from_the_fermi_level": {"−1.5 to 0 eV": 0.77, "−0.3 to 0 eV": 0.22, "0 to 0.3 eV": 0.53, "0 to 1.5 eV": 0.78}, "shares_at_the_fermi_level_percent": {"Mn 3d": 44, "Ta 5d": 36, "Ga 4p": 10, "Ga 4s": 1, "the rest": 8}, "states_at_the_fermi_level_per_eV_per_atom_of_its_element": {"Ta 5d": 0.33, "Mn 3d": 0.41, "Ga 4s": 0.009, "Ga 4p": 0.096}}, "ground_state": {"method": "r²SCAN", "program": "our DFT code", "energy_above_hull_meV_per_atom": 17, "magnetic_order": "antiferromagnetic"}, "notes_on_the_results": {"notes": ["Within 1.5 eV of the Fermi level the density of states, per eV and atom and averaged over about 0.1 eV, is highest (1.36) at −1.15 eV. It stays above half of that from −1.43 to −0.43 eV. Within 1.5 eV of the Fermi level it is lowest (0.19) at −0.15 eV."]}, "run_times": {"this_property": ["Our DFT code, r²SCAN single point with density of states (12 atoms, 245 k-points, 1,690-point k-mesh for the density of states, spin-polarised): 33 s on 16 vCPUs (AMD EPYC)."]}}